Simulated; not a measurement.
{"formula": "TlHgAlF6", "space_group": "Imma", "property": "refractive index and optical absorption", "method": {"name": "r²SCAN by independent particles, moved to HSE06's gap, without excitons, local fields, phonons or spin–orbit coupling", "program": "dft", "known_error": "In our tests on 54 crystals with direct gaps over 1.2 eV, it missed the refractive index measured below the gap by 3% on average, while Abbe numbers were about a quarter too high, and absorption near the edge was often only half the measured."}, "notes": ["If p, d or f levels of Tl and Hg form a band edge, spin–orbit coupling mixes them, which can brighten a weak or forbidden transition, though not one that parity forbids, and can shrink the spread between polarisations.", "The onsets rest on HSE06's gap, which is too narrow in such halides, and leave out excitons, which lower a real edge and so take back part of that error. In our tests on five, that gap lay from 1.5 eV under the measured edge of absorption to 0.3 above it.", "In our tests on five halides of Tl or Pb, HSE06's gap with the coupling was 0.4 to 1.0 eV narrower than the measured one.", "Coordinates of k are in the reciprocal axes of the conventional cell.", "The remaining notes are on the crystal's structure and ground state.", "Without spin–orbit coupling, the gap in r²SCAN of a halide of Tl or Pb is typically about 10% too narrow."], "structure": {"cell": {"a": 7.166, "b": 7.511, "c": 9.994}, "sites": [["Tl", "4e", 0, 0.25, 0.5924], ["Hg", "4a", 0, 0, 0], ["Al", "4c", 0.25, 0.25, 0.25], ["F", "4e", 0, 0.25, 0.2149], ["F", "4e", 0, 0.25, 0.8866], ["F", "16j", 0.2225, 0.0818, 0.376]], "relaxed_in": "r²SCAN", "starting_structure": "a calculated one from the Alexandria database"}, "values": {"refractive_index_at_long_wavelengths": 1.66, "electronic_permittivity": 2.75, "refractive_index_at_589_nm": 1.69, "refractive_index_at_589_nm_by_polarisation": {"along a": 1.69, "along b": 1.69, "along c": 1.68}, "birefringence_at_long_wavelengths": 0.008, "birefringence_at_589_nm": 0.007, "abbe_number": 34, "onset_of_direct_absorption_at_1_per_μm_eV": 4.53, "onset_above_band_gap_eV": 0.24, "onset_of_direct_absorption_at_10_per_μm_eV": 4.69, "direct_absorption_at_589_nm_per_μm": 0, "efficiency_of_an_ideal_solar_cell_0.5_μm_thick_by_direct_absorption_percent": 0.0}, "ground_state": {"method": "r²SCAN", "program": "dft", "energy_above_hull_meV_per_atom": 4, "magnetic_order": "none"}, "notes_on_the_results": {"notes": ["Every transition is moved up by 0.91 eV, which makes the least direct gap 4.37 eV, as in HSE06. The band gap in HSE06 is 4.29 eV, and without phonons nothing is absorbed between the two.", "The transition across r²SCAN's least direct gap, at the zone-boundary point k = (0.5, 0, 0.5), is forbidden or nearly so: its Kane energy 2|p|²/m is under 0.01 eV. The first transition at that point whose mean Kane energy is 1 eV or more lies 0.34 eV higher.", "Some polarisation reaches 1 per μm at 4.50 eV, and at 4.71 eV all of them do, a spread of 0.21 eV. By axis, it is first reached at 4.50 eV along a, 4.71 eV along b and 4.51 eV along c.", "Up to 11 eV, the mean ε₂, smoothed by 0.1 eV, has peaks of 1.2 at 4.9 eV, 1.1 at 6.4 eV, 3.6 at 7.7 eV and 2.9 at 8.9 eV."]}, "run_times": {"this_property": ["HSE06 single point with band energies (18 atoms, 3×3×3 k-mesh, bands at 6 k-points): 27 s on 16 vCPUs (Intel Xeon).", "r²SCAN single point with independent-particle optics (18 atoms, 4×4×4 k-mesh, 135 bands, k·p interpolation between the k-points): 58 s on 4 vCPUs (AMD EPYC).", "r²SCAN single point with independent-particle optics (18 atoms, 4×4×4 k-mesh, 1 k-point for the optics, 30 empty bands): 14 s on 4 vCPUs (AMD EPYC).", "Together these used 12 vCPU-minutes."]}}